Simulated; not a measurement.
{"step": "NbH3Cp2* → NbH2Cp2* + H*", "covered_by": "I*, 10 in the cell, or 4.9 a nm²", "abbreviations": {"Cp": "cyclopentadienyl, C5H5"}, "face": "NbSi₂(10-12)", "about": "Part of a network of reactions for the thermal atomic layer deposition of NbSi2 on itself. The slab was cut from the crystal at rev-vdW-DF2's lattice (a = 4.810, c = 6.607 Å), and is 7.6 Å thick, with its lowest 52% of atoms held and Si outermost. In rev-vdW-DF2 it had the lowest surface energy, by only 1 to 3%, of 24 endings of 6 low-index faces that aren't polar, each in its smallest cell, at chemical potentials midway between those of the film's equilibria with its two neighbouring solids. In rev-vdW-DF2's tests of this slab with Cl, CO and an adatom, a finer k-mesh than the energies' moved an energy of adsorption by up to 0.006 eV (0.5%), a wider cell (where the site was the same) by 0.01 eV (1.0%), and more held layers by 0.03 eV (2.5%), where the percentages are of those energies' mean size.", "method": "Plane-wave PAW DFT in our DFT code. rev-vdW-DF2 made the structures and vibrations, from starts that learned potentials proposed, and r²SCAN+rVV10, optB88-vdW and RPBE are single points on those structures. optB88-vdW is close kin to rev-vdW-DF2, so their agreement shows little. RPBE has no dispersion, so it binds large fragments too weakly, to the slab and to each other. A star marks what is adsorbed. Energies are electronic, with no zero-point energy unless they say so. PET-MAD ran with D3 dispersion. The slab is Nb36Si80, with its lowest 60 atoms held, in a cell of 2.05 nm² by 25 Å, with a dipole correction. Its k-mesh is 2×2 shifted for structures and 2×2 shifted for energies, which are extrapolated from a Gaussian smearing of 0.2 eV. Each energy had a search for lower electronic states. rev-vdW-DF2's also tested for a magnet, and the other methods have spin only where it found one. In a bond or a structure the slab's atoms are marked (s) and the layer's (l), and z is from the slab's highest atom under the layer alone. Atoms count as bonded within 1.22 times the sum of their covalent radii plus 0.1 Å, and hollows of different stacking aren't told apart. Wavenumbers are with the slab held still, so by the reduced mass the stretch of a bond to one of its atoms is too low, by up to about half where that atom is much the lighter. The layer is held still too, so the stretch of a heavy atom's bond to one of its light atoms can be several times too low. The layer's copies are spectators, and whatever the equation names is added to them. Every structure has that same count, which stay whole on the slab but are arranged anew, and its energy is taken against the layer alone, as its own search arranged it, which needn't be the lowest way. What is added can squeeze the spectators into the rest of a small cell, which can cost more than on a wide face at this coverage. Only a metal atom that is added, bare or in a complex, may bond to spectators, and not if one of its ligands is their like. Any other bond to one counts as another species, and so as another step. Whether such a layer would form, or last at a process's temperature, isn't tested here. Each reactant and product is at its lowest found, in a cell of its own with the whole layer.", "the_layer_alone_in_rev-vdW-DF2": {"copies_by_their_bonds": {"I to 1 Nb and 1 Si": 8, "I to 1 Si": 2}}, "search": "The learned potential PET-MAD began 18 scans and 40 guesses with the bonds half made, tried tops in 64 further arrangements of the spectators, and refined the lowest. A further search put DFT's top on the clean face among the spectators. Another search began from a low pose of NbH3Cp2* that DFT had relaxed. DFT tried only the lowest few paths, and a lower one may exist. Moves between sites, of the spectators too, are taken to be faster than the step.", "known_errors": ["Against 15 barriers of small molecules on Ru, Rh, Ir and NiAl, derived from measurements (three are those of functionals that match molecular beams, one of them RPBE), the mean absolute error was 0.41 eV (46% of the mean size) in rev-vdW-DF2, 0.50 (55%) in r²SCAN+rVV10, 0.35 (39%) in optB88-vdW and 0.16 (18%) in RPBE. On average rev-vdW-DF2 put the 7 from the gas 0.56 eV (77%) too low, the 5 splittings on the surface 0.29 eV (31%) too low and the 3 recombinations 0.28 eV (22%) too high. In rev-vdW-DF2, 29 differences between them of over 0.2 eV (0.87 on average) were 58% off, and 86% had the right sign. So rev-vdW-DF2 missed our pass mark (0.2 eV and 25%, with differences under 50% off and 85% right in sign). RPBE met it. Trends between faces are barely tested. No measured case had a halogen, a precursor or a large ligand, or was on Mo or a silicide.", "In all 26 whole reactions that were checked against tabulated enthalpies (of metal halides, carbonyls and RuO₄), all four methods put the way from the gaseous precursor to the film too far uphill, by a mean 1.6 to 1.9 eV a molecule (47% to 57% of the mean size). Their spread doesn't show this error, and how it's shared among the steps is unknown.", "That check is of clean faces. Among spectators only two values were checked, water's binding among O on Ru and CO's barrier to burning among O on Rh (with 0.44 of a layer, against the measured 0.5), and the mean absolute error was 0.18 eV (20% of the mean size) in rev-vdW-DF2, 0.33 (37%) in r²SCAN+rVV10, 0.18 (21%) in optB88-vdW and 0.27 (30%) in RPBE. These are too few for a pass.", "A lower arrangement may exist. A fragment that is no step's reactant has seldom had such a start.", "Of 161 random states and tops on covered faces, a search twice as long from another seed found one lower by over 0.1 eV for 29 (18%), by 1.12 eV at most, and only a higher one for 25. It found one for 1 of the 2 that had none.", "In 14 random cases with no spin in the narrower cells, VASP's r²SCAN+rVV10 gave the saddles' heights over their two ends within 0.008 eV of this program's on average (1.0% of their mean size), and 0.04 eV at worst."], "outcome": "The top is a saddle that was converged on DFT's forces, with a negative curvature along its mode. DFT relaxations from its two sides gave the structures before and after it. Those could stop at 0.05 eV/Å, so either may be a shelf and no true minimum.", "top_above_the_reactants_eV": {"covered": {"r²SCAN+rVV10": 0.79, "optB88-vdW": 0.7, "RPBE": 0.89}, "clean": {"rev-vdW-DF2": 0.28, "r²SCAN+rVV10": 0.25, "optB88-vdW": 0.42, "RPBE": 0.78}}, "top_above_the_free_molecule_eV": {"covered": {"r²SCAN+rVV10": -0.4, "optB88-vdW": -0.58, "RPBE": 1.36, "signs": "differ, but only by RPBE's"}, "clean": {"rev-vdW-DF2": -1.22, "r²SCAN+rVV10": -1.39, "optB88-vdW": -1.13, "RPBE": 0.62}}, "rise_of_the_top_from_the_clean_face_eV": {"r²SCAN+rVV10": 1.0, "optB88-vdW": 0.55, "RPBE": 0.73, "signs": "agree"}, "rates": {"about": "By transition-state theory, at kT/h over the highest in free energy of the top and the two sides, with no tunnelling, diffusion or count of equivalent paths. Where two fragments meet, a constant is per site, and is to be multiplied by both coverages. The adsorbate's atoms vibrate harmonically on a rigid slab, with imaginary modes and those under 50 cm⁻¹ raised to that, which understates the entropy of what is loosely bound. They leave out the layer's own vibrations and the entropy of its arrangements. The products apart have no energy here, so no rise to them is counted.", "°C": [200, 300, 400], "forward": {"rev-vdW-DF2_zero_point_change_to_the_top_eV": -0.04, "rev-vdW-DF2_prefactor_over_the_top_at_300_°C_per_s": "6.2e+12", "log10_rate_constant_per_s": {"rev-vdW-DF2": [5.0, 6.4, 7.4], "r²SCAN+rVV10": [4.7, 6.2, 7.2], "optB88-vdW": [5.7, 6.9, 7.9], "RPBE": [3.7, 5.3, 6.5], "range": [2.0, 1.6, 1.4], "range_without_RPBE": [1.0, 0.7, 0.7]}}, "from_the_gas": {"about": "Of an ideal gas that is trapped at every collision, and then either leaves or takes this step, on 15 sites a nm². It assumes a free way to where the path begins, which may be a ready hole in the layer, so the real chance may be orders of magnitude lower.", "collisions_per_site_and_s_at_10_Pa": [5400.0, 4900.0, 4500.0], "log10_chance_per_collision_if_the_way_in_is_free": {"rev-vdW-DF2": [-1.5, -2.0, -2.3], "r²SCAN+rVV10": [-1.0, -1.6, -1.9], "optB88-vdW": [0.0, -0.3, -0.7], "RPBE": [-19.6, -17.0, -15.1], "range": [19.6, 16.7, 14.4], "range_without_RPBE": [1.5, 1.7, 1.6]}}}, "in_rev-vdW-DF2": {"apart": {"NbH3Cp2*": "H to 1 Si"}, "along_the_path": {"before": {"eV_against_the_top_on_the_structures_mesh": -0.73, "parting_Nb1–H23_Å": 1.74, "bonded": "H to 1 Si"}, "top": {"eV_against_the_top_on_the_structures_mesh": 0.0, "parting_Nb1–H23_Å": 2.81, "bonded": "Nb to 1 Si; H to 1 Si (×2)"}, "after": {"eV_against_the_top_on_the_structures_mesh": -0.36, "parting_Nb1–H23_Å": 3.5, "bonded": "Nb to 1 Si; H to 1 Nb and 1 Si"}}, "at_the_top": {"bonds_to_the_slab_Å": {"Nb1–Si(s)": [3.1], "H23–Si(s)": [1.55], "H24–Si(s)": [1.72]}, "own_bonds_Å": {"Nb1–C2": 2.4, "Nb1–C4": 2.42, "C2–C4": 1.42, "Nb1–C6": 2.38, "C4–C6": 1.42, "Nb1–C8": 2.38, "C6–C8": 1.43, "Nb1–C10": 2.41, "C2–C10": 1.42, "C8–C10": 1.42, "Nb1–C12": 2.38, "Nb1–C14": 2.4, "C12–C14": 1.42, "Nb1–C16": 2.42, "C14–C16": 1.43, "Nb1–C18": 2.43, "C16–C18": 1.42, "Nb1–C20": 2.38, "C12–C20": 1.43, "C18–C20": 1.42, "Nb1–H22": 1.74, "Nb1–H24": 1.88}, "bader_charge_e": -0.56, "bader_charges_e": {"Nb1": 1.59, "C2": -0.15, "C4": -0.16, "C6": -0.15, "C8": -0.14, "C10": -0.1, "C12": -0.15, "C14": -0.15, "C16": -0.14, "C18": -0.09, "C20": -0.14}, "work_function_eV": {"the_layer_alone": 4.66, "with_it": 3.97}, "wavenumbers_cm-1": "354i 40 47 64 69 79 92 114 152 173 287 299 329 357 365 370 511 563 582 592 594 602 648 771 778 793 809 815 817 825 825 827 831 849 878 883 903 924 992 997 1004 1005 1033 1045 1049 1051 1054 1115 1117 1241 1242 1355 1357 1359 1363 1410 1413 1419 1421 1438 1782 1837 3133 3135 3135 3140 3144 3149 3152 3159 3164 3167", "to_the_nearest_spectators_Å": ["H3–I(l) 2.76", "H15–I(l) 2.86", "H17–I(l) 3.16"], "structure_Å": "Nb1 0.00 0.00 3.36; C2 1.21 2.03 2.96; H3 0.90 2.71 2.18; C4 2.15 0.97 2.82; H5 2.69 0.72 1.91; C6 2.25 0.31 4.08; H7 2.89 -0.54 4.30; C8 1.40 1.00 5.00; H9 1.28 0.76 6.06; C10 0.77 2.07 4.32; H11 0.09 2.80 4.74; C12 0.15 -2.03 4.57; H13 1.11 -2.37 4.96; C14 -0.39 -2.37 3.31; H15 0.08 -2.99 2.55; C16 -1.67 -1.74 3.20; H17 -2.34 -1.81 2.35; C18 -1.93 -1.05 4.41; H19 -2.83 -0.49 4.64; C20 -0.79 -1.20 5.25; H21 -0.69 -0.79 6.25; H22 -1.28 1.11 3.75; H23 -0.30 -1.39 0.93; H24 -0.92 0.74 1.90; Si(s) -0.83 -0.05 0.37; I(l) -1.19 4.47 1.79; I(l) -0.13 -5.59 1.36; I(l) -4.28 0.63 1.84"}}, "notes": ["The two faces' tops are bound in unlike ways, so their difference includes a change of path.", "In RPBE the reactant lies above the free molecule at this structure, so barriers and rates from that state mean little there."], "doubts": ["The barrier to getting through the layer from the gas has no estimate here, and may be what limits this step.", "Some of these results are doubtful; see the notes after them."], "notes_on_the_results": {"doubts": ["NbH3Cp2*, with the layer, moves an atom of the slab by about 0.81 Å, so it doesn't simply lie on the face as that was cut.", "The top, with the layer, moves an atom of the slab by about 1.39 Å, so it doesn't simply lie on the face as that was cut.", "The clean face's top moves an atom of the slab by 0.84 Å, so it doesn't simply lie on the face as that was cut."]}, "run_times": ["a search for a fragment's layers with the learned potential PET-MAD (136 atoms): 3,029 s on 16 vCPUs (AMD EPYC).", "anneals by molecular dynamics, and relaxations with a learned potential, and not DFT (126 atoms): 112 s on one shared H100.", "relaxations with a learned potential, and not DFT (126 atoms): 1 s on one shared H100.", "rev-vdW-DF2 relaxation of a slab in our DFT code, 5 runs (126 atoms): 146 to 669 s each on 16 vCPUs (AMD EPYC, Intel Xeon).", "rev-vdW-DF2 single point on a slab in our DFT code, with a search for lower electronic states, 3 runs (126 to 150 atoms): 60 to 499 s each on 16 vCPUs (AMD EPYC, Intel Xeon).", "a search for a fragment's poses with the learned potential PET-MAD (140 atoms): 2,262 s on 16 vCPUs (AMD EPYC).", "a search for a step's saddles with the learned potential PET-MAD, 4 runs (140 to 150 atoms): 1,107 to 2,355 s each on 16 vCPUs (AMD EPYC, Intel Xeon).", "a search for a fragment's poses among spectators with the learned potential PET-MAD (150 atoms): 715 s on 16 vCPUs (AMD EPYC).", "rev-vdW-DF2 search for a saddle and its ends in our DFT code, with the learned potential PET-MAD choosing the steps, 4 runs (150 atoms): 1,069 to 2,869 s each on 16 vCPUs (AMD EPYC, Intel Xeon).", "r²SCAN+rVV10 single point on a slab in our DFT code, with a search for lower electronic states, 2 runs (126 to 150 atoms): 201 to 216 s each on 16 vCPUs (AMD EPYC).", "optB88-vdW single point on a slab in our DFT code, with a search for lower electronic states, 2 runs (126 to 150 atoms): 65 to 77 s each on 16 vCPUs (AMD EPYC).", "RPBE single point on a slab in our DFT code, with a search for lower electronic states, 2 runs (126 to 150 atoms): 45 to 46 s each on 16 vCPUs (AMD EPYC).", "rev-vdW-DF2 force constants of an adsorbate by finite differences in our DFT code, 4 runs (150 atoms): 1,270 to 2,226 s each on 16 vCPUs (AMD EPYC, Intel Xeon)."]}